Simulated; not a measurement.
{"formula": "LiTlUTe3", "space_group": "Cmcm", "property": "magnetic ground state among collinear orders", "method": {"name": "r²SCAN+rVV10", "program": "dft", "known_error": "On compounds of Ce, Yb and the actinides in our tests, it told rightly whether a magnet has a net moment or is an antiferromagnet in 29 of 41, and gave moments to 30 of 43 that have no magnetic order. Its competing phases and elements may have used any of our builds. Put on one zero, their energies agreed within 0.13 meV per atom in nine of ten, but about one magnetic run in fifty ended in another state."}, "notes": ["The moments are spins alone, and a site's is that within a sphere whose radius is about 0.4 of its atom's shortest bond.", "A label such as Te1 counts that element's sites, in the structure's order.", "The values with spin–orbit coupling rest on a further run, with no atom moved and the spins started along c. All the others leave it out. A small change in an actinide's spin doesn't show that the coupling matters little.", "A partly filled 5f shell has several states in r²SCAN, and a calculation can end in one that is up to 0.1 eV per atom above the lowest, with another gap and another ranking of the magnetic orders.", "The moments on uranium are the spins alone, without the orbital moment, which opposes the spin and is usually as large or larger. The real moments on uranium, and their order, may be quite different, or they may vanish.", "With moments on an open 5f shell, the gap in r²SCAN+rVV10 was typically one to two thirds of HSE06's in our tests, both without spin–orbit coupling, which may narrow them.", "With spin–orbit coupling a gap in r²SCAN+rVV10 is usually too narrow, so it needn't be nearer the real one than the gap without."], "caution": "Some of these results are doubtful; see the notes after them.", "structure": {"cell": {"a": 4.503, "b": 14.655, "c": 11.644}, "sites": [["Li", "4c", 0, 0.4631, 0.25], ["Tl", "4c", 0, 0.7462, 0.25], ["U", "4a", 0, 0, 0], ["Te", "4c", 0, 0.0698, 0.25], ["Te", "8f", 0, 0.3637, 0.0516]], "relaxed_in": "r²SCAN+rVV10", "starting_structure": "a calculated one from the Open Quantum Materials Database"}, "values": {"magnetic_order": "antiferromagnetic", "kind_of_order_is_decided_in_this_method": true, "net_moment_μB_per_formula_unit": 0.0, "site_moments_μB": {"U": [2.18, -2.18], "Te1": [0.04, -0.04]}, "with_spin_orbit": {"sizes_of_spin_moments_μB": {"U": 2.04}}, "without_it_on_the_same_k_points": {"sizes_of_spin_moments_μB": {"U": 2.18}}, "list_of_orders": [{"order": "the ground state's order (spins opposed in all of the U–U pairs at 4.48 Å, none at 5.82 Å and half at 7.67 Å)", "energy_meV_per_magnetic_atom": -2.3}, {"order": "spins opposed in all of the U–U pairs at 4.48 Å, half at 5.82 Å and half at 7.67 Å", "energy_meV_per_magnetic_atom": -0.5}, {"order": "parallel spins", "energy_meV_per_magnetic_atom": 0}, {"order": "spins opposed in all of the U–U pairs at 4.48 Å, all at 5.82 Å and half at 7.67 Å", "energy_meV_per_magnetic_atom": 1.4}]}, "ground_state": {"method": "r²SCAN+rVV10", "program": "dft", "energy_above_hull_meV_per_atom": 32}, "notes_on_the_results": {"notes": ["By their coarse meshes of k-points, the list's energies can be several meV off.", "Spins are opposed in all of the U–U pairs at 4.50 Å and in none at 5.82 Å. The spins form alternating (110) layers, 4.3 Å apart. The pairs that Te bridges at over 140° are U–Te–U at 5.82 Å (141°), all parallel.", "This is the lowest state found from ten collinear starts. The list's distances and energies, per U, are from rougher runs with fewer k-points, on the structure relaxed from parallel spins. With the two compared states relaxed and with the full k-points, this state lies 3.6 meV per U below parallel spins. The list leaves out further states, from +2.9 up. In the list, the state at 0 is a metal.", "In its magnetic order, a distortion shifts atoms by up to 0.01 Å, which is averaged out in the structure that is given.", "The ground state's band edges weren't searched for again with spin–orbit coupling, so its gap with that may be too wide."]}}